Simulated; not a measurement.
{"formula": "ZnSn3Sb4", "space_group": "R3m", "property": "relaxed structure and formation energy", "method": {"name": "r²SCAN+rVV10", "program": "dft", "known_error": "On layered crystals in our tests, it missed measured formation enthalpies by 0.08 eV per atom and volumes by 1.9% on average. Its competing phases and elements may have used any of our builds. Put on one zero, their energies agreed within 0.13 meV per atom in nine of ten, but about one magnetic run in fifty ended in another state."}, "notes": ["A learned potential took the relaxation's first steps, and DFT finished it. No distortion of lower symmetry was looked for, except any that an order of spins or orbitals brings, so the crystal may be unstable against one.", "The values with spin–orbit coupling rest on a further run, with no atom moved. All the others leave it out.", "The hull is built from a list of measured and predicted phases of these elements, in the same method. Most of those were relaxed by a learned potential and then loosely by DFT, which in a few left the potential's cell as it was.", "The states at the Fermi level are averaged over about 0.1 eV.", "A label such as Sn1 counts that element's sites, in the structure's order.", "The formation energy is relative to hcp Zn, grey Sn and rhombohedral Sb.", "Our list of phases has no other structure of this formula, so none was compared."], "structure": {"cell": {"a": 4.397, "c": 50.643}, "sites": [["Zn", "3a", 0, 0, 0], ["Sn", "3a", 0, 0, 0.2532], ["Sn", "3a", 0, 0, 0.5028], ["Sn", "3a", 0, 0, 0.7312], ["Sb", "3a", 0, 0, 0.1973], ["Sb", "3a", 0, 0, 0.4237], ["Sb", "3a", 0, 0, 0.6758], ["Sb", "3a", 0, 0, 0.9453]], "relaxed_in": "r²SCAN+rVV10", "before_relaxation": {"source": "a calculated one from the Alexandria database", "space_group": "R3m", "cell": {"a": 4.479, "c": 51.031}, "sites": [["Zn", "3a", 0, 0, 0], ["Sn", "3a", 0, 0, 0.2527], ["Sn", "3a", 0, 0, 0.5022], ["Sn", "3a", 0, 0, 0.7317], ["Sb", "3a", 0, 0, 0.1963], ["Sb", "3a", 0, 0, 0.4242], ["Sb", "3a", 0, 0, 0.6758], ["Sb", "3a", 0, 0, 0.9448]]}}, "values": {"formation_energy_eV_per_atom": 0.054, "energy_above_hull_meV_per_atom": 102, "cohesive_energy_eV_per_atom": 2.85, "band_gap_eV": 0.0, "states_at_fermi_level_per_eV_per_atom": 0.17, "unenhanced_sommerfeld_coefficient_mJ_per_K2_per_mol_of_atoms": 0.4, "density_g_per_cm3": 5.34, "volume_Å3_per_atom": 35.34, "magnetic_order": "none", "formation_energy_with_spin_orbit_eV_per_atom": 0.055, "band_gap_with_spin_orbit_eV": 0.0, "states_at_fermi_level_with_spin_orbit_per_eV_per_atom": 0.17, "dimensions_of_bonding": 2, "is_polar": true, "nearest_neighbours_Å": {"Zn–Sb": 2.58, "Sn–Sb": 2.81}, "neighbours": {"Zn": "4 Sb (3 at 2.58 and 1 at 2.77 Å)", "Sn1 and Sn3": "4 Sb at 2.81 to 2.86 Å [tetrahedron, angles 101 to 117°]", "Sn2": "3 Sb at 2.90 Å [trigonal pyramid]", "Sb1": "4 Sn (1 at 2.83 and 3 at 2.90 Å) [tetrahedron, angles 98 to 119°]", "Sb2": "3 Sn at 2.86 Å [trigonal pyramid]", "Sb3": "3 Zn at 2.58 Å and 1 Sn at 2.81 Å", "Sb4": "1 Zn at 2.77 Å and 3 Sn at 2.85 Å"}, "lowest_mixture_of_other_formulas": [{"formula": "ZnSnSb2", "space_group": "I-42d", "share_of_atoms": 0.5, "formation_energy_eV_per_atom": -0.083, "structure_is_from": "the Materials Project"}, {"formula": "SnSb", "space_group": "C2/m", "share_of_atoms": 0.5, "formation_energy_eV_per_atom": -0.014, "structure_is_by_analogy": true}], "energy_above_that_mixture_meV_per_atom": 102}, "notes_on_the_results": {"notes": ["The strongest bonds, judged by their lengths, form layers, and the shortest contact between those is Sn–Sb at 4.01 Å.", "No moments survive from a start with parallel spins.", "It has no gap, as the valence and conduction bands overlap, by at least 0.39 eV.", "With spin–orbit coupling it has no gap, as the valence and conduction bands overlap by at least 0.54 eV. Without it there is none, as they overlap by at least 0.39 eV. The two overlaps come from different k-points, so a change in them needn't all be the coupling's."]}, "run_times": {"relaxation_and_ground_state": ["The learned potential PET-MAD, first guess at the structure, which DFT may not use (8 atoms): 13 s on 4 vCPUs (Intel Xeon).", "r²SCAN+rVV10 single point, 3 runs (8 atoms): from 9 s (128 k-points, light settings) to 18 s (128 k-points, spin-polarised, light settings) on 4 vCPUs (AMD EPYC), summing to 40 s.", "r²SCAN+rVV10 relaxation, 2 runs (8 atoms): 15 s (169 k-points, 7 steps) and 15 s (361 k-points, 5 steps) on 16 vCPUs (AMD EPYC).", "r²SCAN+rVV10 single point with band energies, 2 runs (8 atoms, 196 k-points): 14 s (bands at 104 k-points) and 31 s (bands at 280 k-points) on 16 vCPUs (AMD EPYC).", "r²SCAN+rVV10 single point with band energies (8 atoms, 196 k-points, bands at 14 k-points): 16 s on 4 vCPUs (AMD EPYC).", "r²SCAN+rVV10 single point with density of states (8 atoms, 100 k-points, 800-point k-mesh for the density of states): 11 s on 16 vCPUs (AMD EPYC).", "r²SCAN+rVV10+SOC single point with density of states (8 atoms, 100 k-points, 800-point k-mesh for the density of states): 23 s on 16 vCPUs (AMD EPYC).", "r²SCAN+rVV10+SOC single point with band energies (8 atoms, 100 k-points, bands at 9 k-points): 10 s on 16 vCPUs (AMD EPYC).", "Together these used 36 vCPU-minutes."]}}